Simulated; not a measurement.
{"formula": "AgBr", "space_group": "Fm-3m", "property": "lattice thermal conductivity", "of": {"temperature_K": 300}, "method": {"name": "the phonons' Boltzmann equation with three-phonon, four-phonon and isotope scattering, and wave-like tunnelling between branches, on forces from r²SCAN", "program": "The DFT code, phono3py 4.13 and FourPhonon 1.3, with our own scripts for the force constants", "known_error": "In our tests near 300 K, some in PBEsol, crystals that were too anharmonic for this method or had imaginary modes came out at 0.3 to 4 times the measured value."}, "notes": ["Wavevectors q are in the reciprocal axes of the conventional cell.", "The remaining notes are on the crystal's structure and ground state.", "r²SCAN puts Cu's and Ag's filled d levels too high, so such a compound's gap is typically 1 to 2 eV too narrow, and can close."], "caution": "Some of these results are doubtful; see the notes after them.", "values": {"conductivity_W_per_m_K": null}, "structure": {"cell": {"a": 5.785}, "sites": [["Ag", "4a", 0, 0, 0], ["Br", "4b", 0.5, 0.5, 0.5]], "relaxed_in": "r²SCAN", "starting_structure": "a calculated one from the Materials Project"}, "measured": ["The measured thermal conductivity of the lattice is 1.1 W/(m K), at room temperature (quoted by Knoop, thesis, 2022).", "Defects scatter too, so a real sample's value tends to lie below a perfect crystal's."], "ground_state": {"method": "r²SCAN", "program": "dft", "energy_above_hull_meV_per_atom": 0, "magnetic_order": "none"}, "notes_on_the_results": {"notes": ["The conductivity isn't settled, since in displacements as large as thermal motion's at 300 K the cubic forces are 38.1% of the harmonic ones, and we trust force constants of the lattice at rest only up to 30%. The fitted force constants give no imaginary phonon.", "Its phonons' widths are on average 23.8% of their frequencies, counting none as over 100%, where we trust this perturbation theory only up to 8%. The solution itself came to 0.64 W/(m K), as a mean over directions. That and the figures below may be far off, and count as no values. In our tests, crystals that were too anharmonic mostly came out at 0.4 to 0.9 times their measured conductivities, but CuI at 4 times. The force constants were fitted to the forces in 72 randomly displaced supercells, with Born charges found by perturbation theory with r²SCAN.", "The heat capacity is 1.69 MJ/(m³ K). In displacements as large as classical thermal motion's, the cubic forces are 38% of the harmonic ones. The strongest bonds set that figure, which says little of a loosely held atom. Over all the modes, most of which carry little heat, the phonons' widths are on average 23.8% of their frequencies. Four-phonon collisions make 23% of the scattering of those that carry the heat.", "Half of the heat is carried by phonons below 40 cm⁻¹, and nine tenths below 87, in a spectrum that reaches 130. Half is carried by free paths of over 1.5 nm, in modes that hold 6.7% of the heat capacity. Half is carried by phonons that are faster than 1.5 km/s, and half by those that live longer than 0.96 ps. These medians follow whichever modes still carry the heat, so more scattering can raise them.", "By frequency, in steps of 10 cm⁻¹ from zero, the shares of the heat are 5, 15, 14, 16, 11, 9, 11, 5, 4 and 4%, with 4% above 100. By branch, counted from the lowest at each wavevector, they are 21, 27, 36, 7, 8 and 1%.", "These are the 8 modes with the largest shares of the heat on this mesh of 9,261 wavevectors, each with its number of equivalent wavevectors, its frequency, speed and lifetime, and their joint share: branch 3 at q = (1/21, 1/21, 1/21), ×8, 14 cm⁻¹, 2.9 km/s, 23 ps, 5.5%; branch 3 at q = (2/21, 2/21, 0), ×12, 23 cm⁻¹, 2.9 km/s, 6.2 ps, 1.7%; branch 3 at q = (1/7, 1/21, 1/21), ×24, 28 cm⁻¹, 3.0 km/s, 3.1 ps, 1.7%; branch 3 at q = (2/21, 0, 0), ×6, 17 cm⁻¹, 3.2 km/s, 6.8 ps, 1.4%; branch 1 at q = (2/21, 0, 0), ×6, 6 cm⁻¹, 1.1 km/s, 55 ps, 1.2%; branch 2 at q = (2/21, 0, 0), ×6, 6 cm⁻¹, 1.1 km/s, 55 ps, 1.2%; branch 3 at q = (1/7, 1/7, 1/21), ×24, 35 cm⁻¹, 2.7 km/s, 2.7 ps, 1.1%; branch 3 at q = (2/21, 2/21, 2/21), ×8, 28 cm⁻¹, 2.8 km/s, 6.6 ps, 1.0%. The modes nearest Γ also stand for the longer waves that the mesh misses, so their shares, and those of the lowest frequencies, depend on the mesh. The four-phonon rates are sampled at random, so the lifetime and share of a mode that is scattered mostly that way can be far off.", "It would be 23% higher without four-phonon scattering, the same with one isotope of each element, and 1% lower by relaxation times, which treat every collision as resisting the flow. Tunnelling between modes gives 27% of it, or 0.18 W/(m K), which is left out of the shares of the heat above. Our own correction for the longest sound waves, which phono3py's mesh samples poorly, gives 4% of the conductivity. In grains of 100 nm, whose walls scatter every phonon, it is 0.61 W/(m K), or 95% as much. That includes 0.18 W/(m K) of tunnelling, which was calculated again with the walls' scattering added to the modes' widths. Of the heat in those grains, tunnelling aside, half is carried below 43 cm⁻¹ and nine tenths below 89, and the lowest three branches carry 83%. Tunnelling isn't calculated again for the mean values without four-phonon scattering and with one isotope of each element, but is held at 0.18 W/(m K).", "By the fitted force constants, the lowest optical mode at Γ is 83 cm⁻¹, with 57% of its kinetic energy on Br and 43% on Ag; and the lowest mode of the waves that double the cell, at X, is 30 cm⁻¹, moving the atoms mostly across the wavevector, with 75% of its kinetic energy on Ag and 25% on Br. Under 40 cm⁻¹ the fit can be off by tens of cm⁻¹, and can hide a weak instability. A mode can be low because its atoms are heavy, so these shares needn't show which atom is held most loosely.", "At 300 K its phonons are strongly damped. Heat then also shifts their frequencies, which is left out, and can change the value by a third or more.", "A separate calculation of its harmonic spectrum, by frozen waves, found no imaginary mode at its own wavevectors.", "The remaining notes are on the crystal's structure and ground state.", "The crystal's relaxation began in space group P2_1/m with 4 atoms in the primitive cell, and ended within 0.03 Å of the higher symmetry of space group Fm-3m."]}, "run_times": {"this_property": ["Drawing of randomly displaced supercells: 1 s on 4 vCPUs (Intel Xeon).", "r²SCAN single point, 62 runs: from 10 s (16 atoms, 12 k-points) to 28 s (28 atoms, 12 k-points) on 4 vCPUs (AMD EPYC), summing to 19 min.", "r²SCAN single point, 14 runs: from 8 s (32 atoms, 12 k-points) to 19 s (30 atoms, 3×3×3 k-mesh) on 16 vCPUs, summing to 2.8 min.", "r²SCAN DFPT permittivity and Born charges with their ground state (2 atoms, 6×6×6 k-mesh, further k-points of its own for the field's response): 8 s on 4 vCPUs (AMD EPYC).", "phono3py and FourPhonon, phonon Boltzmann transport with three-phonon scattering and randomly sampled four-phonon processes, after a fit of force constants to given forces (2 atoms, 9,261 three-phonon q-points): 1.8 min on 16 vCPUs (Intel Xeon).", "Together these used 2.5 vCPU-hours."]}}